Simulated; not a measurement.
{"property": "capture of carriers at a defect's level", "host": "monoclinic HfO₂", "formula": "HfO2", "space_group": "P2_1/c", "defect": "C on a site of O next to Si on a site of Hf", "symbol": "C_O–Si_Hf", "level": "(-1/-2)", "lies_on": "site 1 of O's 2 kinds (4 Hf at a mean 2.20 Å in the crystal)", "series": ["Capture at the levels of C_O–Si_Hf in monoclinic HfO₂", "Capture at the (-1/-2) level of C_O in monoclinic HfO₂, alone and with a neighbouring defect", "Capture at the (-1/-2) level of Si_Hf in monoclinic HfO₂, alone and with a neighbouring defect"], "method": "Every value is calculated by DFT, and not measured, in our plane-wave PAW DFT code. Each is under its method's name: the screened hybrid HSE06; DD-r²SCAN, which is r²SCAN with a share of 1/ε∞ = 0.22 of unscreened exact exchange; the middle-range hybrid HISS; or plain r²SCAN, whose gap is too narrow. The cell has 144 sites, on r²SCAN's lattice, with one mean-value k-point and smooth cutoffs centred on 510 eV (HSE06 and HISS) and 540 eV (DD-r²SCAN and r²SCAN). Each charge's start came from a search of many sites, shapes and spins in r²SCAN and HSE06, on an earlier build. HSE06 relaxed those starts. To find two states that a downhill path joins, one charge's structure is then given the other charge and relaxed. Each method relaxed both states at those spins, and followed each along the line through the minima, with closed shells kept unpolarised. Lower electronic states were searched for at both minima's structures, and not at the other points. The points take a looser SCF tolerance than the default, which moved a test's energy by under 0.2 meV. Where the carrier leaves its orbital on the defect, the difference of the two curves is extended as a straight line. Levels have Kumagai and Oba's correction (Phys. Rev. B 89, 195205), and count from that method's own band edges. The ions beyond the cell are added, as a second vibration that a point charge displaces, to the relaxation energies, Huang–Rhys factors, light, barriers and cross-sections. Cross-sections follow Alkauskas, Yan and Van de Walle (Phys. Rev. B 90, 075202), on each method's anharmonic curves. All take HSE06's electron–phonon coupling with the bands within 26 meV of the edge, uncorrected for the cell's charge, and a point charge's Sommerfeld factor at HSE06's harmonic mean mass. That analysis is by our own code. There is no spin–orbit coupling, dispersion term, vibrational entropy or narrowing of the gap by vibrations.", "lab_check": {"result": "This kind missed most of the marks that were set before it was compared with measurements. Only its levels passed. The figures are HSE06's, mostly for Si, Ge and GaN, and no gate oxide or silicon nitride was checked.", "levels": "Passed in HSE06 and DD-r²SCAN, and missed in the other two. 55 of 57 were found, and missed by 0.13 eV on average (10% of the gap), and by up to 0.67. DD-r²SCAN's missed by 0.13, HISS's by 0.18 and r²SCAN's by 0.28. Differences within a host missed by 0.14 eV, which is 90% of their mean size, though those over 0.2 eV had the right sign in 93% of pairs. The only three in oxides (Ga₂O₃ and ZnO) were all about 0.4 eV too shallow (34 to 71% of their depth). HSE06's gaps of GaN and AlN are 8% too narrow, and the other hybrids' 5 to 16% too wide. Oxides' gaps may be further off.", "relaxation_energies": "Missed. 20 were too large by 0.17 eV on average (53% of the measured mean), as an offset and not a factor, and the other hybrids' were larger still. In GaN about 0.07 eV of that comes from how the measured ones are defined. Changes within a host were good to 28%, and those over 0.1 eV had the right sign in 96% of pairs. Ten phonon energies were 37% too low, largely as they leave out the ions beyond the cell.", "light": "Missed. All 16 energies were too low, by 0.45 eV on average (17%; DD-r²SCAN's missed by 12% and HISS's by 11%) and by up to 1.3 in ZnO, though changes over 0.2 eV within a host all had the right sign. Ten widths in GaN were within 11% on average, but their order was unreliable.", "cross_sections": "Missed badly. 30 of 44 got a value. The 16 that release under three times their relaxation energy were off by a median factor of 10, and by up to 10⁵. The other 14 were off by a median factor of about 6,000, and by up to 10¹⁰ or more, nearly all too low, as were all 7 at attractive centres.", "barriers": "Missed. The cross-sections' own had a value for only 11, which missed by 0.02 eV on average, or as much as their size. Of the 16 classical barriers on the curves, 8 were under 0.1 eV, and the rest were 0.12 to 2.3 eV. So a high barrier or a small cross-section here doesn't show that the real capture is slow."}, "known_error": "A random sample, of 69 levels of 25 defects, was repeated in HSE06 in a cell about twice as large, at one k-point. In gaps over 2 eV the levels moved by 0.3% of the gap on average, the relaxation energies by 1.5% of their mean and the barriers by 5% of theirs. In narrower gaps those were 1.3%, 7% and 27%, the last mostly in a few cases. Cross-sections typically moved under twofold, but at worst by over 10⁵ (in Ge). By the later, fuller set of those repeats, about one in nine distances between the minima, and one in seven Huang–Rhys factors, moved by 10% or more. Searching 26 crossings in all coordinates changed their barriers by about 20% of their mean, and lowered 5 by over 0.1 eV. In a small cell, VASP's HSE06 repeated 172 sums of the two relaxation energies to 0.3% of their mean in the wider gaps, and to 0.5% in the narrower. In one more it ended in another electronic state, and was 55% higher. A barrier that rests on an extended curve is rough. Searching 61 defects again, with three times the random moves, found a lower state at 7 of their 183 stable charges (4%).", "definitions": "Q is the mass-weighted distance along the straight line from the higher charge's minimum (x = 0) to the lower's (x = 1). A charge's relaxation energy is its energy at the other's structure above its own minimum. Its phonon energy is from the cell's curvature along Q about that minimum, and its Huang–Rhys factor counts the phonons in its relaxation. A barrier on the curves is the least classical energy at which the two states meet, with the carrier at its band's edge. Tunnelling or a crossing off the line can make a real activation energy far lower, and a repulsive centre's field adds to it. Marcus's is (released − λ)²/4λ, for the mean relaxation energy λ, where the two are within twofold. A capture is inverted if it releases more than the final charge's relaxation energy. Light's energies are vertical ones, between the level and that band's edge. They're given where they lie in the gap and both charges keep the carrier on the defect, and don't show that it glows. A width is at half height, for a Gaussian. It takes one vibration along the line for all those in the cell, and so is narrower than they would give wherever soft and stiff ones both take part. A cross-section is for direct capture by many phonons alone, into one final structure, and is the coefficient over √(3kT/m), with the density-of-states mass. It leaves out capture through excited or hydrogen-like states, other vibrations, Auger capture and light, so a real one can be far larger. The carrier is taken to be in its band, though many oxides trap holes by themselves. A host's atom between the sites, with an empty site beside it, has sometimes just swung aside by about 1 Å, with its bonds whole. A small v is a vacancy.", "notes_with_values_in_HSE06_unless_they_name_another_method": ["In this host HSE06 traps a hole with no defect, about 0.11 eV from its band's edge. So a defect binds one only by as much as its level is deeper than that.", "Some of these results are doubtful; see the notes after them."], "band_gap_eV": {"HSE06": 5.72, "DD-r²SCAN": 6.58, "HISS": 6.58, "r²SCAN": 4.59}, "level_above_valence_band_eV": {"HSE06": 3.37, "DD-r²SCAN": 3.93, "HISS": 4.09, "r²SCAN": 2.65}, "distance_between_the_minima_u½Å": {"HSE06": 2.59, "DD-r²SCAN": 2.62, "HISS": 2.62, "r²SCAN": 2.53}, "longest_move_of_an_atom_Å": {"HSE06": 0.12, "DD-r²SCAN": 0.12, "HISS": 0.13, "r²SCAN": 0.12}, "part_of_each_relaxation_energy_from_ions_beyond_the_cell_eV": 0.28, "states": [{"charge": -1, "net_spin_μB": 1, "structure_in_HSE06": "One Si lies 0.58 Å from a 7-fold site of Hf, with 3 O at 1.66 to 1.74 Å and 1 C at 1.85 Å. One C lies 0.48 Å from a 4-fold site of O, with 1 Si at 1.85 Å, 3 Hf at 2.33 to 2.51 Å and 6 O at 2.55 to 2.99 Å. Those two atoms are 1.85 Å apart.", "relaxation_energy_eV": {"HSE06": 1.07, "DD-r²SCAN": 1.11, "HISS": 1.15, "r²SCAN": 1.01}, "phonon_energy_meV": {"HSE06": 31, "DD-r²SCAN": 31, "HISS": 32, "r²SCAN": 31}, "Huang_Rhys_factor": {"HSE06": 29.0, "DD-r²SCAN": 30.0, "HISS": 30.0, "r²SCAN": 27.0}}, {"charge": -2, "net_spin_μB": 0, "structure_in_HSE06": "One Si lies 0.57 Å from a 7-fold site of Hf, with 3 O at 1.67 to 1.79 Å and 1 C at 1.84 Å. One C lies 0.38 Å from a 4-fold site of O, with 1 Si at 1.84 Å, 3 Hf at 2.23 to 2.30 Å and 5 O at 2.73 to 2.86 Å. Those two atoms are 1.84 Å apart.", "relaxation_energy_eV": {"HSE06": 1.09, "DD-r²SCAN": 1.12, "HISS": 1.15, "r²SCAN": 1.02}, "phonon_energy_meV": {"HSE06": 33, "DD-r²SCAN": 33, "HISS": 33, "r²SCAN": 32}, "Huang_Rhys_factor": {"HSE06": 28.0, "DD-r²SCAN": 29.0, "HISS": 29.0, "r²SCAN": 27.0}}], "electron_capture": {"reaction": "C_O–Si_Hf(-1) + e⁻ → C_O–Si_Hf(-2)", "centre": "repulsive", "energy_released_eV": {"HSE06": 2.35, "DD-r²SCAN": 2.65, "HISS": 2.48, "r²SCAN": 1.94}, "Marcus's_barrier_eV": {"HSE06": 0.37, "DD-r²SCAN": 0.53, "HISS": 0.39, "r²SCAN": 0.21}, "emitted_light_eV": {"HSE06": 1.26, "DD-r²SCAN": 1.53, "HISS": 1.33, "r²SCAN": 0.91}, "its_width_at_0_K_eV": {"HSE06": 0.52, "DD-r²SCAN": 0.52, "HISS": 0.53, "r²SCAN": 0.5}, "absorbed_light_that_frees_the_carrier_eV": {"HSE06": 3.42, "DD-r²SCAN": 3.75, "HISS": 3.63, "r²SCAN": 2.95}, "direct_multiphonon_cross_section_at_300_K_cm²": {"HSE06": 1.1e-20, "DD-r²SCAN": 3e-22, "HISS": 6.9e-21, "r²SCAN": 5e-19}, "its_range_among_the_hybrids_in_decades": 1.6, "in_HSE06": {"coupling_eV_per_u½Å": 0.022, "coupling_taken_at": "C_O–Si_Hf(-2)", "Sommerfeld_factor_at_300_K": 0.009, "coefficient_at_300_K_cm³_per_s": 1e-13, "cross_section_cm²": {"150 K": 4.2e-22, "450 K": 1.1e-19}, "its_activation_energy_near_300_K_eV": 0.14}}, "hole_capture": {"reaction": "C_O–Si_Hf(-2) + h⁺ → C_O–Si_Hf(-1)", "centre": "attractive", "energy_released_eV": {"HSE06": 3.37, "DD-r²SCAN": 3.93, "HISS": 4.09, "r²SCAN": 2.65}, "barrier_rests_on_an_extended_curve_in": "HSE06, DD-r²SCAN and HISS", "Marcus's_barrier_eV": {"HSE06": 1.22, "DD-r²SCAN": 1.79, "HISS": 1.88, "r²SCAN": 0.66}, "emitted_light_eV": {"HSE06": 2.3, "DD-r²SCAN": 2.83, "HISS": 2.95, "r²SCAN": 1.64}, "its_width_at_0_K_eV": {"HSE06": 0.52, "DD-r²SCAN": 0.52, "HISS": 0.53, "r²SCAN": 0.5}, "absorbed_light_that_frees_the_carrier_eV": {"HSE06": 4.46, "DD-r²SCAN": 5.05, "HISS": 5.25, "r²SCAN": 3.67}, "doubts_on_the_cross_section": "In HSE06 the capture releases over three times its relaxation energy, where one vibration gives far too little, and other routes usually take over. The coupling along the line is very weak, as it is where symmetry forbids it, so other vibrations, or a band just past the edge, may carry the capture. An attractive centre often captures much faster through its hydrogen-like states.", "direct_multiphonon_cross_section_at_300_K_cm²": {"HSE06": "under 1e-24", "DD-r²SCAN": "under 1e-24", "HISS": "under 1e-24", "r²SCAN": 8.3e-23}, "in_HSE06": {"coupling_eV_per_u½Å": 0.0007, "coupling_taken_at": "C_O–Si_Hf(-1)", "Sommerfeld_factor_at_300_K": 30.0}}, "agreement_between_methods": {"the_level_lies": {"in the gap's upper half": "HSE06, DD-r²SCAN, HISS and r²SCAN"}, "the_lower_barrier_on_the_curves_is": {"the electron's": "HSE06, DD-r²SCAN, HISS and r²SCAN"}, "the_electron's_capture_is": {"inverted": "HSE06, DD-r²SCAN, HISS and r²SCAN"}, "the_hole's_capture_is": {"inverted": "HSE06, DD-r²SCAN, HISS and r²SCAN"}, "range_of_λ_among_the_hybrids_as_percent_of_its_mean": 6}, "atoms_in_HSE06": {"orbital_that_takes_the_carrier": "By Löwdin's projections at x = 0.5 and one k-point, which can make like atoms differ, it has 56% on C1 (mostly p), 9% on Hf2 (mostly d), 7% on Hf1 (mostly d), 6% on Hf3 (mostly d) and 5% on O4 (mostly p), and 1% on the half of the atoms that is furthest from the defect.", "bonds_and_near_distances_that_change_most_Å_from_-1_to_-2": ["Hf3–C1 2.510 → 2.297", "Hf3–O8 2.080 → 2.187", "Hf2–C1 2.372 → 2.269", "Hf1–C1 2.331 → 2.235", "Hf3–O6 2.303 → 2.386", "Hf2–O7 2.181 → 2.242"], "columns": "atom | place at x = 0, in Å from the defect's middle | move to x = 1, in Å | moments at x = 0 and 1, in μB | Bader charges likewise", "nearest_atoms": ["Si1 | 0.53 0.53 0.54 | -0.04 -0.09 -0.08 | 0.04 0.00 | 3.12 3.08", "C1 | -0.53 -0.53 -0.54 | -0.01 -0.08 -0.08 | 0.56 0.00 | -1.84 -2.24", "O1 | 1.83 -0.44 0.82 | 0.01 -0.02 -0.01 | 0.01 0.00 | -1.53 -1.53", "O2 | 1.10 1.94 -0.15 | -0.01 -0.05 -0.03 | 0.00 0.00 | -1.55 -1.54", "O3 | 0.60 1.10 2.18 | -0.03 -0.03 -0.04 | 0.00 0.00 | -1.52 -1.50", "Hf1 | -2.23 -1.92 0.25 | 0.06 0.03 -0.03 | 0.05 0.00 | 2.69 2.64", "Hf2 | -1.82 0.18 -2.40 | 0.04 0.01 0.05 | 0.10 0.00 | 2.69 2.65", "Hf3 | 0.39 -2.38 -1.98 | -0.04 0.07 0.08 | 0.05 0.00 | 2.71 2.67", "O4 | -1.33 1.80 -1.20 | -0.04 0.11 -0.05 | 0.08 0.00 | -1.35 -1.36", "O5 | -1.31 -1.12 1.98 | -0.01 0.01 0.01 | 0.01 0.00 | -1.35 -1.36", "O6 | -0.77 -3.49 -3.64 | -0.03 0.00 0.00 | 0.00 0.00 | -1.41 -1.41", "O7 | -2.58 -0.51 -4.32 | -0.01 -0.01 0.01 | 0.01 0.00 | -1.36 -1.36", "O8 | 1.54 -3.94 -2.71 | -0.01 0.00 -0.01 | 0.00 0.00 | -1.36 -1.37"]}, "curves_in_HSE06": {"columns": "x | Q in u½Å | the cell's energy in eV above its own minimum, of C_O–Si_Hf(-1) | of C_O–Si_Hf(-2). Brackets mark a point that the curve leaves out, as one charge's electrons are changing their state there or before it, and a dash one that wasn't obtained.", "points": ["-1.84 | -4.77 | 2.597 | (5.653)", "-1.35 | -3.50 | 1.399 | 4.088", "-0.88 | -2.28 | 0.599 | 2.706", "-0.42 | -1.10 | 0.139 | 1.588", "0.00 | 0.00 | 0.000 | 0.801", "0.25 | 0.65 | 0.049 | 0.457", "0.50 | 1.29 | 0.195 | 0.206", "0.75 | 1.94 | 0.441 | 0.052", "1.00 | 2.59 | 0.789 | 0.000", "1.41 | 3.65 | 1.586 | 0.147", "1.82 | 4.72 | (2.679) | 0.612", "2.23 | 5.78 | (4.027) | 1.416", "2.64 | 6.85 | – | 2.620"]}, "host_crystal": {"primitive_cell_Å": ["5.1136 0.0000 -0.0068", "0.0000 5.1816 0.0000", "-0.8647 0.0000 5.2237"], "supercell_matrix": [[-1, 2, -1], [1, 2, 1], [2, -1, -1]], "nearest_image_Å": 12.4, "means_over_directions_in_r²SCAN": {"optical_permittivity": 4.55, "static_permittivity": 17.6, "mean_longitudinal_optical_phonon_meV": 83}, "masses_of_one_band_and_valley_in_HSE06": {"electron": {"density_of_states": 1.6, "harmonic_mean": 1.3}, "hole": {"density_of_states": 3.1, "harmonic_mean": 2.7}}}, "notes_on_the_results": {"notes_with_values_in_HSE06_unless_they_name_another_method": ["C_O–Si_Hf(-1) is never the lowest charge (a negative U), by at least 0.07 eV: +2 and -2 are equal at 3.44 eV from the valence band's edge, though their lowest states and its own aren't all on one kind of site."]}, "run_times": ["HSE06 relaxation and search for lower electronic states in our DFT code, 3 runs (144 atoms): 30 to 40 s each on one H100.", "HSE06 in our DFT code: both charges' relaxations, the points of both curves, and the searches for lower electronic states (144 atoms): 281 s on one H100.", "HSE06 relaxation of the perfect supercell, and band edges in the primitive cell, in our DFT code (144 atoms): 19 s on one H200.", "HSE06 electron–phonon couplings with the band edges in our DFT code (144 atoms): 199 s on one H100.", "DD-r²SCAN in our DFT code: both charges' relaxations, the points of both curves, and the searches for lower electronic states (144 atoms): 350 s on one H100.", "DD-r²SCAN relaxation of the perfect supercell, and band edges in the primitive cell, in our DFT code (144 atoms): 17 s on one H200.", "HISS in our DFT code: both charges' relaxations, the points of both curves, and the searches for lower electronic states (144 atoms): 345 s on one H100.", "HISS relaxation of the perfect supercell, and band edges in the primitive cell, in our DFT code (144 atoms): 49 s on one H200.", "r²SCAN in our DFT code: both charges' relaxations, the points of both curves, and the searches for lower electronic states (144 atoms): 1,341 s on 32 vCPUs (AMD EPYC 9755).", "r²SCAN relaxation of the perfect supercell, and band edges in the primitive cell, in our DFT code (144 atoms): 20 s on 32 vCPUs (AMD EPYC)."]}